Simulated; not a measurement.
{"material": "GaN with Mg on 16.7% of the cation sites and Hf on 16.7% of the cation sites, as a (0001) film at +2% biaxial strain", "wanted": "its permittivity, stiffness and piezoelectric constants", "series": ["GaN with 8 Mg on cation sites and 8 X on cation sites, in a cell of 48 formula units, as a film at +2% strain: the element X changes", "GaN with n Mg on cation sites and n Hf on cation sites, in a cell of 48 formula units, as a film at +2% strain: the number n changes", "GaN with 8 Mg on cation sites and 8 Hf on cation sites, in a cell of 48 formula units, as a film: the strain changes", "GaN with 8 X on cation sites and 8 Hf on cation sites, in a cell of 48 formula units, as a film at +2% strain: the element X changes"], "method": "Plane-wave PAW DFT in our DFT code, at 0 K, in a neutral periodic cell of 48 formula units, Ga32Mg8Hf8N48, with a smooth cutoff centred at 570 eV (510 in HSE06). Structures were searched with the learned potential PET-MAD, and relaxed on the forces of r²SCAN+rVV10. The cations are in one fixed quasi-random arrangement. The film is a bulk cell with no surfaces, whose plane is held at this strain from the same composition's stress-free wurtzite phase (positive is tensile). Its height is free. Values in r²SCAN, PBEsol and LDA are each relaxed again in that functional, on its own lattice. Gaps are between the last filled and the first empty level on four k-points that include Γ, after a search for lower electronic states, and HSE06's are on the r²SCAN+rVV10 structures. Optical permittivities and Born charges are by perturbation theory, on k-points that our DFT code refines. The ions' harmonic response, the stiffness and the Berry phases are by finite differences on a shifted 2×2×2 k-mesh.", "definitions": "Permittivities are relative and at fixed strain, stiffnesses are at fixed field, and piezoelectric constants are the proper ones. All are those of one domain, with no part from moving walls, hopping defects or a change of phase. Axis 3 is c, from a cation to the anion that it bonds along c, and the tensors are averaged about it. d33f = e33/C33 and e31f = e31 − e33·C13/C33 are a clamped film's, kt² = e33²/(e33² + ε₀·ε33·C33), and the sound speed is the longitudinal one at open circuit. Stiffnesses are the slopes of the stress in the strained state, and C13 is that of σ3. The effective polar frequency is that at which one vibration with all the Born charges' strength would give the ions' part of the permittivity. The shifts are means along axis 3, for a field or a strain along it, and linearity is tested only there. Coordinations are Hoppe's effective ones.", "known_errors": ["Mean errors of r²SCAN+rVV10 against measurements at room temperature, with marks that were set beforehand: undoped wurtzites' stiffness, 5% on 15 values (mark 10%); undoped wurtzites' piezoelectric constants, 17% on 6 values (mark 20%); undoped wurtzites' static permittivity, 8% on 5 values (mark 15%); d33 in wurtzite alloys other than AlScN, 57% on 4 values (mark 30%), which misses; their gain in d33, 37% on 6 changes with doping (mark 50%); wurtzites' optical permittivity, 12% on 11 values (mark 10%) and 37% on 5 changes with doping (mark 50%), which misses.", "For GaN alone, the sizes were off by these amounts: static permittivity +0 to +1% (2 values); stiffness −2 to +5% (5 values); optical permittivity +1% (1 value).", "Most alloys' measured values are films' or resonators', and laboratories differ by up to about half, so that error may not all be the method's. Strained films, GaN's piezoelectric constants and hosts other than AlN, GaN and ZnO weren't checked against measurements.", "Against denser k-meshes, in three alloys, the semilocal permittivities, stiffnesses and e33 moved by 0.2% at most, and the shears' e by under 2%.", "In 8 polar cells VASP, along our DFT code's patterns of shifts, differed on average by 12.6% in the ions' part of ε33, 1.2% in e33 and 0.3% in C33.", "In 12 nitride alloys, the standard deviation between two or three quasi-random arrangements was 0 to 8% in e33, 1 to 12% in d33f and 0 to 5% in ε33."], "phases": {"wurtzite": {"static_permittivity_33": {"r²SCAN+rVV10": 13.69, "r²SCAN": 13.57, "PBEsol": 14.56, "LDA": 14.28}, "static_permittivity_11": {"r²SCAN+rVV10": 10.67, "r²SCAN": 10.77, "PBEsol": 11.35, "LDA": 10.97}, "optical_permittivity_33": {"r²SCAN+rVV10": 5.82, "r²SCAN": 5.79, "PBEsol": 6.41, "LDA": 6.26}, "optical_permittivity_11": {"r²SCAN+rVV10": 5.66, "r²SCAN": 5.64, "PBEsol": 6.19, "LDA": 6.06}, "e33_C_per_m2": {"r²SCAN+rVV10": 2.34, "r²SCAN": 2.19, "PBEsol": 2.3, "LDA": 2.46}, "e31_C_per_m2": {"r²SCAN+rVV10": -0.38, "r²SCAN": -0.33, "PBEsol": -0.37, "LDA": -0.41}, "e15_C_per_m2": {"r²SCAN+rVV10": -0.16, "r²SCAN": -0.13, "PBEsol": -0.16, "LDA": -0.19}, "d33f_pm_per_V": {"r²SCAN+rVV10": 11.33, "r²SCAN": 10.5, "PBEsol": 11.89, "LDA": 12.15}, "e31f_C_per_m2": {"r²SCAN+rVV10": -1.58, "r²SCAN": -1.4, "PBEsol": -1.57, "LDA": -1.73}, "thickness_coupling_kt2_percent": {"r²SCAN+rVV10": 17.9, "r²SCAN": 16.1, "PBEsol": 17.5, "LDA": 19.1}, "C33_GPa": {"r²SCAN+rVV10": 206, "r²SCAN": 209, "PBEsol": 193, "LDA": 203}, "C11_GPa": {"r²SCAN+rVV10": 267, "r²SCAN": 264, "PBEsol": 251, "LDA": 268}, "C12_GPa": {"r²SCAN+rVV10": 114, "r²SCAN": 109, "PBEsol": 108, "LDA": 117}, "C13_GPa": {"r²SCAN+rVV10": 106, "r²SCAN": 102, "PBEsol": 101, "LDA": 109}, "C44_GPa": {"r²SCAN+rVV10": 87, "r²SCAN": 87, "PBEsol": 81, "LDA": 84}, "sound_speed_along_c_km_per_s": {"r²SCAN+rVV10": 6.3, "r²SCAN": 6.29, "PBEsol": 6.1, "LDA": 6.21}, "gap_eV": {"r²SCAN+rVV10": 1.98, "r²SCAN": 1.99, "PBEsol": 1.53, "LDA": 1.72, "HSE06": 2.78}, "lattice_constants_A": {"r²SCAN+rVV10": [3.344, 5.111], "r²SCAN": [3.35, 5.129], "PBEsol": [3.348, 5.119], "LDA": [3.317, 5.069]}, "what_explains_them_in_r²SCAN+rVV10": {"c_over_a": 1.528, "mean_u": 0.3916, "least_and_most_buckling_of_a_column_A": [0.39, 0.64], "volume_per_cation_site_A3": 24.74, "density_g_per_cm3": 6.328, "by_element": {"Ga": {"coordination": 3.9, "bond_A": 1.97, "bader_charge_e": 1.64, "born_charge_11_33_e": [2.72, 2.82], "shift_against_N_pm_per_MV_per_cm": 0.3, "shift_against_N_pm_per_percent_of_strain": 1.08}, "Mg": {"coordination": 4.0, "bond_A": 2.085, "bader_charge_e": 1.7, "born_charge_11_33_e": [1.88, 2.07], "shift_against_N_pm_per_MV_per_cm": 0.35, "shift_against_N_pm_per_percent_of_strain": 1.69}, "Hf": {"coordination": 4.0, "bond_A": 2.058, "bader_charge_e": 2.34, "born_charge_11_33_e": [3.49, 4.19], "shift_against_N_pm_per_MV_per_cm": 0.53, "shift_against_N_pm_per_percent_of_strain": 2.8}, "N": {"coordination": 3.9, "bond_A": 2.001, "bader_charge_e": -1.77, "born_charge_11_33_e": [-2.71, -2.92]}}, "mean_stress_in_the_plane_GPa": 5.9, "effective_polar_frequency_11_33_per_cm": [507, 435], "ions'_part_of_the_permittivity_33": {"linear": 7.87, "between fields of ±1 MV/cm": 7.88}, "with_the_ions_clamped": {"e33_C_per_m2": -0.66, "C33_GPa": 365}, "ions'_part_of_e33_C_per_m2": {"linear": 3.0, "between strains of ±0.5%": 3.0}}}}, "changes": {"from": "GaN with Mg on 16.7% of the cation sites and Hf on 16.7% of the cation sites, as a (0001) film at 0% biaxial strain", "the wurtzite phase's static permittivity along c": {"r²SCAN+rVV10": 1.36, "r²SCAN": 1.23, "PBEsol": 1.47, "LDA": 1.53, "methods_agree_on_the_sign": "yes"}, "the wurtzite phase's e33, in C/m²": {"r²SCAN+rVV10": 0.68, "r²SCAN": 0.64, "PBEsol": 0.7, "LDA": 0.74, "methods_agree_on_the_sign": "yes"}, "the wurtzite phase's d33 with its plane clamped, in pm/V": {"r²SCAN+rVV10": 4.75, "r²SCAN": 4.39, "PBEsol": 5.18, "LDA": 5.28, "methods_agree_on_the_sign": "yes"}, "the wurtzite phase's thickness coupling kt², in %": {"r²SCAN+rVV10": 8.8, "r²SCAN": 8.1, "PBEsol": 9.0, "LDA": 9.6, "methods_agree_on_the_sign": "yes"}, "the wurtzite phase's C33, in GPa": {"r²SCAN+rVV10": -47, "r²SCAN": -44, "PBEsol": -46, "LDA": -48, "methods_agree_on_the_sign": "yes"}}, "r²SCAN+rVV10_structure_of_the_wurtzite_phase": {"cell_A": [[10.031, 0.0, 0.0], [0.0, 11.583, 0.0], [0.0, 0.0, 10.221]], "fractional_positions": {"Ga": "0.9941 0.0060 0.9987; 0.1683 0.2409 0.0029; 0.0034 0.1614 0.2516; 0.9947 0.0043 0.5035; 0.1626 0.2492 0.5038; 0.9998 0.1700 0.7507; 0.1698 0.4103 0.7490; 0.9943 0.6719 0.2547; 0.1630 0.9289 0.2523; 0.9973 0.4954 0.5118; 0.9911 0.6684 0.7465; 0.1675 0.9304 0.7516; 0.3292 0.1654 0.2569; 0.5030 0.4047 0.2560; 0.5041 0.2438 0.5116; 0.3376 0.4953 0.0050; 0.5062 0.7544 0.9925; 0.5034 0.9271 0.2555; 0.5122 0.7585 0.5088; 0.4976 0.9150 0.7527; 0.8324 0.2397 0.9977; 0.6664 0.1578 0.2548; 0.6685 0.9974 0.5044; 0.8326 0.2435 0.5049; 0.6687 0.1625 0.7480; 0.8268 0.4118 0.7493; 0.6586 0.5000 0.9935; 0.8335 0.9232 0.2530; 0.6721 0.5002 0.5093; 0.8303 0.7554 0.5055; 0.6699 0.6681 0.7544; 0.8359 0.9230 0.7554", "Mg": "0.1657 0.4083 0.2460; 0.3362 0.0014 0.9993; 0.3366 0.0034 0.4958; 0.3320 0.1616 0.7425; 0.5026 0.4163 0.7435; 0.3405 0.6644 0.7569; 0.6687 0.9954 0.9957; 0.8295 0.7596 0.9943", "Hf": "0.9984 0.4967 0.9844; 0.1590 0.7594 0.9855; 0.1635 0.7557 0.5078; 0.5001 0.2491 0.9900; 0.3343 0.6703 0.2296; 0.3320 0.4955 0.4928; 0.8347 0.4099 0.2469; 0.6708 0.6688 0.2428", "N": "0.9976 0.0015 0.1928; 0.1637 0.2387 0.1925; 0.9970 0.1670 0.4426; 0.1547 0.4164 0.4478; 0.9996 0.0060 0.6924; 0.1557 0.2531 0.6920; 0.9997 0.1716 0.9425; 0.1760 0.4126 0.9473; 0.9950 0.5091 0.1862; 0.1548 0.7567 0.1934; 0.9938 0.6622 0.4488; 0.1515 0.9190 0.4420; 0.9969 0.4986 0.7069; 0.1582 0.7537 0.7084; 0.9948 0.6651 0.9376; 0.1566 0.9277 0.9428; 0.3335 0.0001 0.2082; 0.5026 0.2451 0.1963; 0.3331 0.1821 0.4463; 0.5137 0.4128 0.4476; 0.3338 0.9877 0.6942; 0.5111 0.2445 0.6985; 0.3291 0.1720 0.9458; 0.4973 0.4230 0.9482; 0.3450 0.4948 0.2047; 0.5049 0.7604 0.1924; 0.3372 0.6732 0.4372; 0.5124 0.9127 0.4433; 0.3231 0.4971 0.6871; 0.5113 0.7486 0.6944; 0.3343 0.6642 0.9736; 0.4997 0.9077 0.9405; 0.6684 0.9997 0.1994; 0.8336 0.2396 0.1924; 0.6689 0.1644 0.4455; 0.8346 0.4147 0.4474; 0.6694 0.9982 0.6944; 0.8336 0.2498 0.6940; 0.6736 0.1679 0.9389; 0.8218 0.4098 0.9485; 0.6624 0.4929 0.1923; 0.8389 0.7568 0.2007; 0.6706 0.6649 0.4437; 0.8348 0.9172 0.4458; 0.6780 0.5064 0.6957; 0.8328 0.7535 0.6956; 0.6622 0.6613 0.9501; 0.8438 0.9240 0.9398"}}, "run_times": ["one phase's search with PET-MAD, and its r²SCAN+rVV10 relaxations in our DFT code, 2 runs (96 atoms): 219 to 232 s each on 8 vCPUs (AMD EPYC).", "one phase's r²SCAN+rVV10 relaxations in our DFT code as a clamped film, with starts and steps from PET-MAD (96 atoms): 172 s on 8 vCPUs (Intel Xeon).", "r²SCAN+rVV10 relaxations and responses to fields and strains, for 1 phase, in our DFT code (96 atoms): 137 s on one H100.", "the phases relaxed again in r²SCAN, in our DFT code, with steps from PET-MAD (96 atoms): 112 s on 8 vCPUs (AMD EPYC).", "r²SCAN relaxations and responses to fields and strains, for 1 phase, in our DFT code (96 atoms): 94 s on one H100.", "the phases relaxed again in PBEsol, in our DFT code, with steps from PET-MAD (96 atoms): 74 s on 8 vCPUs (AMD EPYC).", "PBEsol relaxations and responses to fields and strains, for 1 phase, in our DFT code (96 atoms): 82 s on one H100.", "the phases relaxed again in LDA, in our DFT code, with steps from PET-MAD (96 atoms): 72 s on 8 vCPUs (AMD EPYC).", "LDA relaxations and responses to fields and strains, for 1 phase, in our DFT code (96 atoms): 74 s on one H100.", "HSE06 single points in our DFT code, with a search for lower electronic states (96 atoms): 14 s on one H100."]}